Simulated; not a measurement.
{"formula": "Sr2Cu2O5", "space_group": "Pbam", "property": "orbital make-up of the electronic states", "method": {"name": "r²SCAN, with Löwdin's projections of the states", "program": "our DFT code", "known_error": "In our tests on 61 crystals, our DFT code and VASP agreed within 0.05 eV on a centre and 1 point on a share nine times in ten, but another choice of orbitals often changes a share by 10 to 60% of itself, and typically moves a centre by 0.1 eV, or by 0.3 for an early metal's d and 0.7 for a metal's p."}, "notes": ["Our DFT code projects the states on free atoms' orbitals, made orthogonal by Löwdin's method, and our own script averages over energy, so counts and shares are approximate.", "A shell's centre is the mean energy of the middle 80% of its filled states, over all its element's atoms, and its marks are the means around their 10% and 90% points. Its count includes its share of the bonds, so a formally empty shell has one too.", "What a shell has below the lowest energy that is counted, as in the 2s bands of N, O and F, is left out, so its count can be short.", "Energies are from the Fermi level, and states are counted down to −12 eV. A shell may have gaps between its marks, so its centre is a mean and needn't be a level. Weight in a distant band can pull a mark far out, and the centre too.", "Densities of states are of both spins, and are converged to about 5%, except beside narrow peaks and in dips. Those at the Fermi level are averaged over about 0.1 eV, so beside a steep edge they take in its tail.", "The rest of the states lies in shells that aren't named, such as most elements' outer s, or in no orbital, as between the atoms. Most metals' empty p shells aren't projected on, so their neighbours' counts and shares take in part of that weight.", "The empty d shell of Sr is projected on for the shares, and not for the counts.", "The d shell of Sr is wide enough to take in part of the neighbours' states, so its weight at the Fermi level can be too high."], "caution": "The crystal's structure or ground state is in some doubt; see the notes after the results.", "values": {"filled_shells": {"Cu 3d": {"electrons_per_atom": 9.0, "centre_eV": -3.06, "lower_mark_eV": -5.0, "upper_mark_eV": -0.9}, "O 2p": {"electrons_per_atom": 5.1, "centre_eV": -2.3, "lower_mark_eV": -5.1, "upper_mark_eV": -0.4}}, "states_at_the_fermi_level_per_eV_per_atom": 0.24, "mean_states_per_eV_per_atom_in_ranges_from_the_fermi_level": {"−1.5 to 0 eV": 1.24, "−0.3 to 0 eV": 0.7, "0 to 0.3 eV": 0.13, "0 to 1.5 eV": 0.21}, "shares_at_the_fermi_level_percent": {"O 2p": 70, "Cu 3d": 25, "Sr 4d": 1, "the rest": 4}, "states_at_the_fermi_level_per_eV_per_atom_of_its_element": {"Sr 4d": 0.014, "Cu 3d": 0.26, "O 2p": 0.29}}, "structure": {"cell": {"a": 5.481, "b": 10.898, "c": 3.695}, "sites": [["Sr", "4g", 0.2169, 0.1348, 0], ["Cu", "4h", 0.2437, 0.3782, 0.5], ["O", "2b", 0, 0, 0.5], ["O", "4g", 0.2023, 0.4027, 0], ["O", "4h", 0.0104, 0.7321, 0.5]], "relaxed_in": "r²SCAN", "starting_structure": "a calculated one from the Materials Project"}, "ground_state": {"method": "r²SCAN", "program": "our DFT code", "energy_above_hull_meV_per_atom": 55, "magnetic_order": "none"}, "notes_on_the_results": {"notes": ["Within 1.5 eV of the Fermi level the density of states, per eV and atom and averaged over about 0.1 eV, is highest (1.89) at −1.05 eV. It stays above half of that from −1.53 to −0.38 eV. Within 1.5 eV of the Fermi level it is lowest (0.083) at +1.45 eV.", "The remaining notes are on the crystal's structure and ground state.", "Learned potentials relaxed some other structures of this formula and put them higher, and DFT didn't calculate them, so one may still be lower.", "By the formula's charges, there are holes on its Cu or its anions, which r²SCAN may spread too far. So the real crystal may have moments or a gap, as most other salts with such holes do in our calculations."]}, "run_times": {"this_property": ["Our DFT code, r²SCAN single point with density of states, 2 runs (18 atoms, 280 k-points, 1,296-point k-mesh for the density of states): 47 to 53 s each on 16 vCPUs.", "Of these, the runs added for the analysis of the shells used 14 vCPU-minutes.", "Of these, the runs added for the analysis of the Fermi level used 13 vCPU-minutes."]}}